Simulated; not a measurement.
{"material": "amorphous Al₅₄Y₃₁Si₁₅ oxide", "family": "amorphous high-κ oxides", "design": {"base": "Al", "second": "Y", "second_percent": 31, "third": "Si", "third_percent": 15, "fourth": null, "fourth_percent": 0, "nitrogen": 0}, "nominal_atomic_percent": {"Al": 20.97, "O": 61.17, "Si": 5.83, "Y": 12.04}, "method": "The learned potential PET-MAD-S 1.6 cooled 6 melts of about 101 atoms (starting temperature 3400 to 3900 K) at 74 to 86 K/ps, with its pressure corrected to DFT's, to 45% of their starting temperature, and then to 300 K in a few ps. r²SCAN+rVV10 then relaxed each glass's atoms and volume at 0 K. Springs kept the hot anions from pairing. So fast a quench leaves more disorder than a real glass has, and the composition may really crystallise or unmix. VASP then calculated the cells in r²SCAN+rVV10 at one k-point, without spin. A cell counts as relaxed if no force is over 0.15 eV/Å. A learned potential proposes how the ions follow a strain or a field, and directions in which it slides are pinned. That can leave one cell's modulus a fifth too high. The moduli are Voigt's averages, an upper bound. Neighbours are counted within 1.32 times the cation's usual distance to its three nearest anions, and their means are over the cations. The mean bond length averages each kind of bond's median. The formation energy is from the elements' crystals and molecules, whose runs had their own cutoff and k-meshes, with no correction. The electrons' responses are plain r²SCAN's. The spectrum is of independent electrons on a finer mesh, with the empty bands raised by HSE06's shift. Tauc's line is fitted where α is 30,000 to 200,000 per cm, and no gap is given where it ends well below the cells' lowest transitions. The index is at 633 nm, from ε∞ in a finite field, with that spectrum's dispersion.", "check_against_measurements": {"summary": "Against measurements on dense films and bulk glasses of oxides and oxynitrides, this method's mean error, and its root-mean-square error in a change, were: density 1% low and 5% (45 cases); Young's modulus 18% low and 21% (29 cases); index 1% high and 3% (34 cases); dielectric constant κ 3% low and 37% (76 cases); Tauc gap 13% low and 23% (31 cases, and 1 with no value). Over amorphous materials of all sorts, they were 1% high and 2% for 50 bond lengths, and 1% high and 13% for 53 coordination numbers. No formation energy or thermal conductivity was compared.", "properties": {"density": {"bar": "met", "least_change_taken_as_resolved": "12%"}, "Young's modulus": {"bar": "missed, with an error in a change of 21% (23% among films), against a bar of 11% and 64% for predicting no change", "least_change_taken_as_resolved": "26%"}, "refractive index": {"bar": "missed, with an error in a change of 4.1% among films, against a bar of 3.5% and 19% for predicting no change", "least_change_taken_as_resolved": "7%"}, "dielectric constant κ": {"bar": "missed, with an error in a change of 37% (45% among films), against a bar of 15% and 90% for predicting no change", "least_change_taken_as_resolved": "57%"}, "Tauc gap": {"bar": "missed, with an error in a change of 23%, against a bar of 9% and 39% for predicting no change", "least_change_taken_as_resolved": "26%"}, "mean bond length": {"bar": "missed, with an error in a change of 2.7% among films, against a bar of 2% and 22% for predicting no change", "least_change_taken_as_resolved": "4%"}, "mean coordination number": {"bar": "missed, with an error in a change of 13% (15% among films), against a bar of 10% and 69% for predicting no change", "least_change_taken_as_resolved": "17%"}}}, "density_g_per_cm3": {"mean": 3.766, "standard_error": 0.021, "cells": 6}, "youngs_modulus_gpa": {"mean": 123.969, "standard_error": 4.559, "cells": 6}, "refractive_index": {"mean": 1.754, "standard_error": 0.004, "cells": 4}, "static_dielectric_constant": {"mean": 10.559, "standard_error": 0.254, "cells": 4}, "tauc_gap_ev": {"mean": 5.912, "standard_error": 0.068, "cells": 4}, "mean_coordination": {"mean": 5.081, "standard_error": 0.033, "cells": 6}, "mean_bond_length_angstrom": {"mean": 1.994, "standard_error": 0.005, "cells": 6}, "formation_energy_ev_per_atom": {"mean": -3.402, "standard_error": 0.009, "cells": 6}, "reuss_lower_bound_on_youngs_modulus_gpa": 117.568, "neighbours": {"Al": {"O": {"number": 4.402, "median_distance_angstrom": 1.79}}, "O": {"Al": {"number": 1.503, "median_distance_angstrom": 1.79}, "Si": {"number": 0.39, "median_distance_angstrom": 1.628}, "Y": {"number": 1.331, "median_distance_angstrom": 2.332}}, "Si": {"O": {"number": 4.028, "median_distance_angstrom": 1.628}}, "Y": {"O": {"number": 6.781, "median_distance_angstrom": 2.332}}}, "spectrum": {"note": "Near and below the gap it includes the defect states that so fast a quench leaves.", "photon_energy_ev": [4.9, 5.4, 5.9, 6.4, 6.9, 7.4, 7.9, 8.4, 8.9], "epsilon_2": [0.0, 0.004, 0.038, 0.165, 0.379, 0.778, 1.433, 1.991, 2.518]}, "notes_on_the_results": {"remarks": ["HSE06's highest filled and lowest empty levels at Γ, which may be a defect's, lie 5.65, 5.36, 5.36, 5.37 eV apart in the cells. It puts the six levels on each side of the gap 1.16 eV further apart, on average, than r²SCAN does.", "Tauc's line is fitted to the cells' mean r²SCAN spectrum of independent electrons, raised by that much, where α is 30,000 to 200,000 cm⁻¹. α first reaches 10,000 cm⁻¹ at 6.15 eV and 100,000 cm⁻¹ at 7.20 eV.", "The cells' own indices are 1.757, 1.751, 1.744, 1.765, and those cells' mean density is 3.781 g/cm³."]}, "run_times": ["melt and quench on the learned potential PET-MAD-S 1.6 (with VASP's single points, to correct its pressure), 6 runs (98 to 103 atoms): 5,229 to 5,602 s each on 4 vCPUs (AMD EPYC).", "r²SCAN+rVV10 relaxation in VASP, 6 runs (98 to 103 atoms): 229 to 615 s each on 16 vCPUs (AMD EPYC, Intel Xeon).", "r²SCAN response to a field in VASP, 4 runs (98 to 103 atoms): 617 to 1,925 s each on 16 vCPUs (AMD EPYC, Intel Xeon).", "r²SCAN+rVV10 force constants in VASP, 4 runs (98 to 103 atoms): 399 to 804 s each on 16 vCPUs (AMD EPYC).", "r²SCAN+rVV10 elastic constants in VASP, 6 runs (98 to 103 atoms): 697 to 1,077 s each on 16 vCPUs (AMD EPYC, Intel Xeon).", "HSE06 levels in VASP, 4 runs (98 to 103 atoms): 125 to 216 s each on 16 vCPUs (AMD EPYC, Intel Xeon).", "r²SCAN optical spectrum in VASP, 4 runs (98 to 103 atoms): 670 to 828 s each on 16 vCPUs (AMD EPYC)."]}